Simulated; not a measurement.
{"formula": "Sc6GeTe3Se2", "space_group": "C2/m", "property": "relaxed structure and formation energy", "method": {"name": "r²SCAN", "program": "dft", "known_error": "On compounds other than oxides and halides in our tests, it missed measured formation enthalpies by 0.06 eV per atom and volumes by 1.6% on average. Its competing phases and elements may have used any of our builds. Put on one zero, their energies agreed within 0.13 meV per atom in nine of ten, but about one magnetic run in fifty ended in another state."}, "notes": ["A learned potential took the relaxation's first steps, and DFT finished it. No distortion of lower symmetry was looked for, except any that an order of spins or orbitals brings, so the crystal may be unstable against one.", "The values with spin–orbit coupling rest on a further run, with no atom moved. All the others leave it out.", "The hull is built from a list of measured and predicted phases of these elements, in the same method. Most of those were relaxed by a learned potential and then loosely by DFT, which in a few left the potential's cell as it was.", "In our tests the cohesive energies of 22 transition metals missed by 0.4 eV per atom on average, and a compound carries its elements' errors in proportion.", "The states at the Fermi level are averaged over about 0.1 eV.", "A label such as Sc1 counts that element's sites, in the structure's order.", "Our list of phases has no other structure of this formula, so none was compared."], "values": {"formation_energy_eV_per_atom": -1.465, "energy_above_hull_meV_per_atom": 14, "cohesive_energy_eV_per_atom": 4.79, "band_gap_eV": 0.0, "states_at_fermi_level_per_eV_per_atom": 0.5, "unenhanced_sommerfeld_coefficient_mJ_per_K2_per_mol_of_atoms": 1.18, "density_g_per_cm3": 5.31, "volume_Å3_per_atom": 23.03, "magnetic_order": "none", "formation_energy_with_spin_orbit_eV_per_atom": -1.46, "band_gap_with_spin_orbit_eV": 0.0, "states_at_fermi_level_with_spin_orbit_per_eV_per_atom": 0.5, "dimensions_of_bonding": 3, "is_polar": false, "nearest_neighbours_Å": {"Sc–Ge": 2.65, "Sc–Se": 2.75, "Sc–Te": 2.96}, "neighbours": {"Sc1": "1 Ge at 2.65 Å, 2 Se at 2.75 Å, 3 Te (2 at 2.97 and 1 at 3.04 Å) and 2 Sc at 3.64 Å", "Sc2": "1 Ge at 2.65 Å, 2 Se at 2.75 Å, 3 Te (2 at 2.96 and 1 at 3.02 Å) and 2 Sc at 3.63 and 3.64 Å", "Ge": "6 Sc at 2.65 Å [octahedron, angles 86 to 94°]", "Te1": "6 Sc (4 at 2.96 and 2 at 3.04 Å)", "Te2": "6 Sc (2 at 2.96, 2 at 2.97 and 2 at 3.02 Å)", "Se": "6 Sc at 2.75 Å"}, "lowest_mixture_of_other_formulas": [{"formula": "Sc2TeSe", "space_group": "P6_3/mmc", "share_of_atoms": 0.5, "formation_energy_eV_per_atom": -1.611, "structure_is_by_analogy": true}, {"formula": "Sc3GeTe2", "space_group": "Fddd", "share_of_atoms": 0.375, "formation_energy_eV_per_atom": -1.263, "structure_is_from": "Alexandria"}, {"formula": "Sc3GeSe2", "space_group": "Immm", "share_of_atoms": 0.125, "formation_energy_eV_per_atom": -1.603, "structure_is_from": "OQMD"}], "energy_above_that_mixture_meV_per_atom": 14}, "structure": {"cell": {"a": 6.925, "b": 11.98, "c": 7.049, "beta": 109.08}, "sites": [["Sc", "4i", 0.2498, 0, 0.7835], ["Sc", "8j", 0.2326, 0.1615, 0.2151], ["Ge", "2a", 0, 0, 0], ["Te", "2d", 0, 0.5, 0.5], ["Te", "4h", 0, 0.1693, 0.5], ["Se", "4g", 0, 0.3339, 0]], "relaxed_in": "r²SCAN", "before_relaxation": {"source": "a calculated one from the Alexandria database", "space_group": "C2/m", "cell": {"a": 6.925, "b": 11.987, "c": 7.079, "beta": 109}, "sites": [["Sc", "4i", 0.2522, 0, 0.7842], ["Sc", "8j", 0.2336, 0.1624, 0.2147], ["Ge", "2a", 0, 0, 0], ["Te", "2d", 0, 0.5, 0.5], ["Te", "4h", 0, 0.1688, 0.5], ["Se", "4g", 0, 0.3338, 0]]}}, "notes_on_the_results": {"notes": ["Through its 3 Te and 2 Se, each Sc shares edges with 8 Sc, and corners with 9 Sc (Sc–Se/Te–Sc 81 to 180°). That count leaves out Ge.", "The formation energy is relative to hcp Sc (ferromagnetic in r²SCAN, unlike the real metal; the moments lower that metal by about 40 meV per Sc atom), diamond Ge, trigonal Te and trigonal Se.", "No lower state came from starting with parallel or opposed spins."]}, "run_times": {"relaxation_and_ground_state": ["The learned potential PET-MAD, first guess at the structure, which DFT may not use (12 atoms): 11 s on 4 vCPUs (AMD EPYC).", "r²SCAN single point, 3 runs (12 atoms): from 17 s (5×5×5 k-mesh, light settings) to 20 s (36 k-points, spin-polarised) on 4 vCPUs (AMD EPYC), summing to 56 s.", "r²SCAN single point, 9 runs: from 8 s (12 atoms, 5×5×5 k-mesh, spin-polarised, light settings) to 26 s (24 atoms, 72 k-points, spin-polarised, light settings) on 16 vCPUs (AMD EPYC), summing to 2.2 min.", "r²SCAN relaxation (12 atoms, 135 k-points, 5 steps): 15 s on 16 vCPUs (AMD EPYC).", "r²SCAN single point with band energies (12 atoms, 180 k-points, bands at 244 k-points): 21 s on 16 vCPUs (AMD EPYC).", "r²SCAN single point with density of states (12 atoms, 84 k-points, 672-point k-mesh for the density of states): 18 s on 16 vCPUs (AMD EPYC).", "r²SCAN+SOC single point with density of states (12 atoms, 84 k-points, 672-point k-mesh for the density of states): 51 s on 16 vCPUs (AMD EPYC).", "Together these used 67 vCPU-minutes."]}}